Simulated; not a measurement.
{"title": "Diffusion of Au through ordered Ti₂CN, by Ti vacancies", "series": ["Au in conducting nitrides, on a metal's site", "Guests in ordered Ti₂CN, on the Ti site"], "method": "Plane-wave PAW DFT in our DFT code, in a neutral periodic cell of the ideal crystal, of fixed size, at 0 K, with no zero-point energy or spin–orbit coupling. The learned potential PET-OMat-S 1.0 proposed starting structures, and gives none of the values. r²SCAN relaxed them with quicker settings: a 2×2×2 k-mesh, a smearing of 0.2 eV, coarser grids, larger cores for a host's late metals, and plane waves that fade out around 390 eV. r²SCAN's energies are single points at those structures, on a 6×6×6 mesh (interpolated from a coarser one) with that cutoff at 510 eV and a search for lower electronic and magnetic states, and are extrapolated from a smearing of 0.1 eV to none. PBEsol, RPBE and optB86b-vdW gave single points on the coarse mesh, with spin only where r²SCAN has moments and with those structures stretched to each one's own lattice, and take r²SCAN's correction for the mesh.", "search": "The potential found 39 forms and tried 148 paths between them. r²SCAN then made 22 relaxations, screened the saddles that could matter by single points, and made 10 climbing-image elastic bands, from bent starts. No saddle's vibrations were calculated. The search allows one vacancy, within 5.4 Å of the guest, and at most one host atom on a wrong site, so it leaves out clusters of vacancies. This is diffusion through the perfect lattice, while in a real film grain boundaries are often much faster.", "definitions": "The migration barrier is the highest saddle of the lowest path found on which the guest can travel without end, over the defect's lowest form. The pair has to travel as a whole, so the vacancy must also get round the guest, or leave it and come back. A binding energy is positive where the two attract. The activation energies are the highest saddle over the lone guest on its site, with and without the cost of making the vacancy, and hold at low temperature while few guests are paired. But where a vacancy costs less than the binding energy, most guests on these sites are paired in equilibrium, so the one with equilibrium vacancies counts from the pair, and equals the migration barrier. Clusters aren't allowed for. A guest that prefers another sort of site has to pay that difference too. A removed host atom joins its own pure element (hexagonal close-packed Ti; diamond; N₂ gas), so energies for different sites aren't for one equilibrium. A relaxation volume is by how much the defect would swell the crystal at a fixed shape (which the bulk modulus also assumes), and directions are on the conventional cell's three axes.", "known_errors": "Against measurements, the main method's activation energies with equilibrium vacancies, taken at a pure element's chemical potential or midway between the two and not at these records' narrower limits, were 51% off on average (2.25 eV, and at worst 101% too high, for Mo in MoSi₂) for 10 cases in TiC, ZrC, NbC, NiAl, MoSi₂, TiSi₂, CoSi₂ and TiN, and 9 were too high. That misses our mark for the values. The other functionals erred alike. The cell's size and the search's limits explain a part. The rest, which wasn't tested, is probably that real samples are off stoichiometry, and diffuse by clusters of defects or along boundaries. So diffusion in a real film may be many decades faster. The barrier wasn't checked apart from the other terms. In tests, a final mesh 1.6 times as dense moved 9 barriers by 0.01 eV on average (0.4% of their size, and 0.03 eV at most), and 21 vacancies' formation energies by 0.03 eV on average (1.4% of their size, and 0.13 eV at most). Cells of twice the size moved 14 barriers by 0.09 eV on average (3.0% of their size, and 0.39 eV at most), and 12 vacancies' formation energies by 0.07 eV on average (2.3% of their size, and 0.29 eV at most). VASP in our DFT code's place moved 7 barriers by 0.01 eV on average (0.3% of their size, and 0.02 eV at most), and 4 vacancies' formation energies by 0.01 eV on average (0.3% of their size, and 0.02 eV at most). The search can miss a lower path or form. Of 53 routes that a test searched again, twice as hard and with other potentials, 4 ended with a saddle or a resting form over 0.1 eV lower, and 2 with one that much higher, by up to 23% of the barrier. Binding energies are less sure in proportion. The denser mesh moved 7 of them by 0.03 eV on average (9% of their size, and 0.06 eV at most), and the larger cells moved 10 by 0.04 eV (10%, and 0.14 eV at most).", "doubts": ["Some of these results are doubtful; see the notes after them."], "host": {"name": "ordered Ti₂CN", "structure": "rock salt with C and N in the γ-LiFeO₂ order, as a model of the random alloy", "space_group": "I4_1/amd (141)", "r²SCAN lattice constants, Å": [4.272, 4.272, 8.582], "r²SCAN bulk modulus, GPa": 280, "supercell": "128 sites, at least 12.08 Å from their images", "formation energy, eV per atom": {"r²SCAN": -1.54, "PBEsol": -1.47, "RPBE": -1.24, "optB86b-vdW": -1.49}, "r²SCAN mean Bader charges, e": {"Ti": 1.83, "C": -1.9, "N": -1.76}}, "values": {"migration barrier, eV": {"r²SCAN": 3.1, "PBEsol": 3.29, "RPBE": 2.93, "optB86b-vdW": 3.15}, "vacancy's formation energy, eV": {"against pure Ti": {"r²SCAN": 5.65, "PBEsol": 6.03, "RPBE": 5.2, "optB86b-vdW": 5.8}}, "activation energy with equilibrium vacancies, eV": {"against pure Ti": {"r²SCAN": 8.25, "PBEsol": 8.32, "RPBE": 7.34, "optB86b-vdW": 8.19}}, "binding energy of the lowest pair, eV": {"r²SCAN": 0.5, "PBEsol": 1.0, "RPBE": 0.79, "optB86b-vdW": 0.76}, "activation energy at a fixed concentration of vacancies, eV": {"r²SCAN": 2.6, "PBEsol": 2.29, "RPBE": 2.14, "optB86b-vdW": 2.39}, "r²SCAN binding energy of a pair 5.25 Å apart, partly with the quicker settings, eV": 0.0, "the path's highest hop that moves the guest": {"in which": "the guest moves 1.28 Å", "its top over the lowest pair, eV": {"r²SCAN": 1.65, "PBEsol": 1.98, "RPBE": 1.62, "optB86b-vdW": 1.77}}, "directions": "That barrier is for travel along [0 1 0] or any equivalent. A vacancy that goes further than 5.4 Å from the guest wasn't tried, and might open more directions at that barrier.", "migration barrier in all three dimensions (an upper bound), eV": {"r²SCAN": 3.34, "PBEsol": 3.48, "RPBE": 3.22, "optB86b-vdW": 3.4}, "agreement": "r²SCAN, PBEsol, RPBE and optB86b-vdW put the migration barrier from 2.93 to 3.29 eV, a spread of 12% of r²SCAN's value."}, "rates": {"about": "Each is log₁₀ of a rate in s⁻¹, as ν exp(−E/kT) with that functional's energy. ν is 5.6 THz, the frequency in a sine-shaped well of the limiting hop's r²SCAN height, length and mass. That leaves out the entropy and the number of equivalent hops, which can add two or more decades, and an error of 0.1 eV is 0.75 decades at 400 °C.", "one pair's passages over the highest saddle": {"100 °C": {"r²SCAN": -29.1, "PBEsol": -31.7, "RPBE": -26.8, "optB86b-vdW": -29.8}, "400 °C": {"r²SCAN": -10.4, "PBEsol": -11.9, "RPBE": -9.2, "optB86b-vdW": -10.8}, "800 °C": {"r²SCAN": -1.8, "PBEsol": -2.7, "RPBE": -1.0, "optB86b-vdW": -2.1}}}, "the lowest form, in r²SCAN": {"form": "The guest lies off the sites, 0.73 Å from the nearest. Empty or shared sites: Ti (0.7 Å from the guest), C (1.4 Å from the guest), Ti (3.5 Å from the guest). An atom of C (3.2 Å from the guest) lies off the sites, 1.37 Å from an atom of N.", "guest's nearest atoms' distances, Å": {"C": [2.26, 2.33], "N": [2.41, 2.5], "Ti": [2.62, 2.64, 2.65, 2.66]}, "guest's Bader charge, e": -0.37, "guest's Bader volume, Å³": 18.4, "guest's moment, μB": 0.0, "relaxation volume, Å³": 4.7, "atoms around the guest (x y z from it, Å)": "C 0.05 2.13 -0.75; C 0.06 -2.21 -0.75; N -2.27 -0.05 -0.80; N 2.37 -0.06 -0.79; Ti 2.22 -0.12 1.39; Ti 0.11 -2.24 1.39; Ti 0.06 2.22 1.45; Ti -2.22 -0.05 1.45; N 0.05 -0.05 -2.99; Ti -2.07 2.04 -0.76; Ti -2.07 -2.13 -0.76; Ti 2.17 2.05 -0.76; Ti 2.20 -2.17 -0.78; C 0.86 -0.83 3.02; N -2.08 2.08 1.41; N -2.06 -2.15 1.41; N 2.16 2.06 1.41; N 2.25 -2.25 1.35"}, "the highest saddle, in r²SCAN": {"on a hop in which": "an atom of Ti moves 3.17 Å", "guest's nearest atoms' distances, Å": {"C": [2.13, 2.75], "N": [2.52, 2.58], "Ti": [2.59, 2.6, 2.67, 2.76]}, "guest's Bader charge, e": -0.49, "guest's Bader volume, Å³": 19.7, "guest's moment, μB": 0.0, "relaxation volume, Å³": 9.9, "atoms around the guest (x y z from it, Å)": "C 0.04 -1.81 1.11; N -2.26 0.39 1.04; N 2.33 0.40 1.03; Ti 2.31 0.42 -1.09; Ti -2.34 0.36 -1.07; Ti -0.19 -0.21 -2.65; C 0.05 2.55 1.03; Ti 0.07 2.55 -1.05; Ti -2.06 -1.73 1.01; Ti 2.12 -1.71 1.00; N -2.24 -1.75 -1.14; N 2.31 -1.72 -1.14; C 0.83 1.40 -2.80; N 0.04 0.38 3.26; Ti -2.08 2.48 1.03; N -2.09 2.50 -1.11; Ti 2.17 2.50 1.05"}, "path": {"about": "Energies here are r²SCAN's with the quicker settings, over form A, which is the lowest with the final ones. These hops can be repeated without end, and each round advances the guest by 2.14 Å along [0 1 0] on average.", "forms": {"A": {"energy, eV": 0.0, "form": "The guest lies off the sites, 0.73 Å from the nearest. Empty or shared sites: Ti (0.7 Å from the guest), C (1.4 Å from the guest), Ti (3.5 Å from the guest). An atom of C (3.2 Å from the guest) lies off the sites, 1.37 Å from an atom of N."}, "B": {"energy, eV": 0.4, "form": "The guest lies off the sites, 0.87 Å from the nearest. Empty or shared sites: Ti (0.9 Å from the guest), C (1.2 Å from the guest), Ti (3.4 Å from the guest). An atom of C (4.0 Å from the guest) lies off the sites, 1.42 Å from an atom of N."}, "C": {"energy, eV": 0.58, "form": "The guest lies off the sites, 0.88 Å from the nearest. Empty or shared sites: Ti (0.9 Å from the guest), C (1.2 Å from the guest), Ti (3.4 Å from the guest). An atom of C (4.2 Å from the guest) lies off the sites, 1.28 Å from an atom of N."}, "D": {"energy, eV": 1.53, "form": "The guest is on a site of Ti, 0.61 Å from its centre. Empty or shared sites: C (1.5 Å from the guest), Ti (2.5 Å from the guest). An atom of C (2.9 Å from the guest) lies off the sites, 1.42 Å from an atom of C."}, "E": {"energy, eV": 1.39, "form": "The guest lies off the sites, 1.08 Å from the nearest. Empty or shared sites: C (1.1 Å from the guest), Ti (1.3 Å from the guest), Ti (1.9 Å from the guest). An atom of C (2.2 Å from the guest) lies off the sites, 1.48 Å from an atom of C."}, "F": {"energy, eV": 0.13, "form": "The guest is on a site of Ti, 0.59 Å from its centre. Empty site: Ti (2.4 Å from the guest)."}}, "hops": [{"from": "A", "to": "B", "in which": "an atom of C moves 1.07 Å", "top, eV": 0.79}, {"from": "B", "to": "C", "in which": "an atom of C moves 0.62 Å and an atom of N moves 0.54 Å", "top, eV": 0.88}, {"from": "C", "to": "B", "in which": "an atom of C moves 0.62 Å and an atom of N moves 0.54 Å", "top, eV": 0.88}, {"from": "B", "to": "A", "in which": "an atom of C moves 1.07 Å", "top, eV": 0.79}, {"from": "A", "to": "D", "in which": "an atom of Ti moves 3.17 Å", "top, eV": 3.08}, {"from": "D", "to": "E", "in which": "the guest moves 1.28 Å", "top, eV": 1.68}, {"from": "E", "to": "F", "in which": "an atom of C moves 1.3 Å", "top, eV": 1.9}, {"from": "F", "to": "F", "in which": "the guest moves 1.82 Å", "top, eV": 0.53}, {"from": "F", "to": "E", "in which": "an atom of C moves 1.3 Å", "top, eV": 1.9}, {"from": "E", "to": "D", "in which": "the guest moves 1.28 Å", "top, eV": 1.68}, {"from": "D", "to": "A", "in which": "an atom of Ti moves 3.17 Å", "top, eV": 3.08}]}, "notes_on_the_results": {"doubts": ["The host's atoms are arranged otherwise in the lowest pair than round the lone vacancy. The other methods take r²SCAN's choice for each, which may itself make their binding energies differ."]}, "run_times": ["r²SCAN relaxation of the perfect supercell, in our DFT code (128 atoms): 63 s on 16 vCPUs (AMD EPYC).", "r²SCAN single points at the full cutoff, on the fine mesh with a search for lower electronic states, and on the coarse mesh, in our DFT code, 8 runs (127 to 128 atoms): 909 to 5,374 s each on 16 vCPUs (AMD EPYC, Intel Xeon).", "single points in PBEsol, RPBE, optB86b-vdW, in our DFT code, 4 runs (127 to 128 atoms): 143 to 1,009 s each on 8 vCPUs (AMD EPYC, AMD EPYC 9755).", "relaxations of a reference crystal or molecule in each functional, in our DFT code, 10 runs (1 to 8 atoms): 5 to 119 s each on 8 vCPUs (AMD EPYC, Intel Xeon).", "a search for forms and paths with the learned potential PET-OMat-S 1.0, which only proposes structures (127 atoms): 1,239 s on 8 vCPUs (AMD EPYC).", "a stretch of the search for the lowest path, which is many r²SCAN relaxations and elastic bands, in our DFT code, 2 runs (127 atoms): 2,406 to 2,821 s each on 16 vCPUs (Intel Xeon).", "a search for single sites' forms with the learned potential PET-OMat-S 1.0, which only proposes structures, 2 runs (127 to 128 atoms): 91 to 212 s each on 4 vCPUs (AMD EPYC, Intel Xeon).", "r²SCAN relaxations of one site, in our DFT code, 2 runs (127 to 128 atoms): 296 to 420 s each on 8 vCPUs (AMD EPYC, Intel Xeon)."]}